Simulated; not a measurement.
{"formula": "IrSbSe", "space_group": "P2_13", "property": "self-trapping of a carrier as a small polaron", "of": {"carrier": "hole"}, "method": {"name": "r²SCAN supercell at one k-point, searched from several distortions in PBEsol, with the carrier's self-interaction avoided by taking its energy from an orbital of the distorted, neutral cell and its forces from a run with a twentieth of it", "program": "VASP 6.6.1, with our DFT code for the permittivities", "known_error": "In 34 cases in oxides and halides, of which only three were free holes, it agreed with measurement on whether a carrier traps itself."}, "notes": ["A starting distortion around a single atom was calculated for Ir, Se and Sb. Much of the valence-band top lies on Ir.", "The values leave out spin–orbit coupling.", "The remaining notes are on the crystal's structure and ground state.", "The gap in r²SCAN is typically 20 to 30% too narrow, by our tests."], "caution": "Some of these results are doubtful; see the notes after them.", "structure": {"cell": {"a": 6.229}, "sites": [["Ir", "4a", 0.254, 0.254, 0.254], ["Sb", "4a", 0.626, 0.626, 0.626], ["Se", "4a", 0.8703, 0.8703, 0.8703]], "relaxed_in": "r²SCAN", "starting_structure": "a calculated one from the Materials Project"}, "values": {"trapping_energy_eV": 0.0}, "ground_state": {"method": "r²SCAN", "program": "our DFT code", "energy_above_hull_meV_per_atom": 0, "magnetic_order": "none"}, "notes_on_the_results": {"notes": ["The supercell has 48 atoms, and its images lie 10.8 Å apart. In that cell, at one mean-value k-point, away from Γ, VASP relaxed four starting distortions with PBEsol, in which none bound the hole, and then the likeliest of them with r²SCAN. In r²SCAN, at that k-point, the undistorted cell's highest filled orbital is 57% on Ir, 24% on Se and 19% on Sb, counting only what lies within spheres about the atoms.", "No self-trapped hole was found. From the likeliest starting structure it spread too far to count as localised in both functionals, even when the forces that it exerts on the atoms were artificially increased. So the trapping energy is given as 0. A large polaron, wider than the cell, isn't ruled out.", "Another form of this crystal is 2 meV per atom lower, so this one may be unstable to a distortion that this supercell can't hold."]}, "run_times": {"this_property": ["Our DFT code, r²SCAN single point (12 atoms, 54 k-points): 10 s on 4 vCPUs (AMD EPYC).", "Our DFT code, r²SCAN DFPT Γ-point phonons, permittivity and Born charges with their ground state (12 atoms, 54 k-points, further k-points of its own for the field's response): 41 s on 16 vCPUs (AMD EPYC)."]}}